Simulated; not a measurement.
{"formula": "Ca2Ga2SiO6(OH)2", "space_group": "I-42m", "property": "band gap under pressure", "method": {"name": "r²SCAN, from cells of slightly less and more volume with the shape and atoms relaxed, at 0 K", "program": "dft", "known_error": "In our tests of r²SCAN on nine mostly stiff crystals without moments, the gap's dE/d ln V was on average 1.0 eV from the measured one and its dE/dP 7 meV per GPa, though a soft crystal's error per GPa can be many times that."}, "notes": ["The remaining notes are on the crystal's structure and ground state.", "The gap in r²SCAN is typically 20 to 30% too narrow, by our tests."], "values": {"gap_slope_with_pressure_meV_per_GPa": 33.8, "gap_slope_with_log_volume_eV": -3.23, "least_direct_gap_slope_with_log_volume_eV": -3.25, "hydrostatic_bulk_modulus_GPa": 95.8}, "structure": {"cell": {"a": 8.935, "c": 8.91}, "sites": [["Ca", "8i", 0.1399, 0.1399, 0.3576], ["Ga", "8f", 0.2559, 0, 0], ["H", "8i", 0.1845, 0.1845, 0.6591], ["Si", "4d", 0, 0.5, 0.25], ["O", "8i", 0.1145, 0.1145, 0.6172], ["O", "8i", 0.1497, 0.1497, 0.0896], ["O", "16j", 0.0867, 0.3763, 0.8536]], "relaxed_in": "r²SCAN", "starting_structure": "a calculated one from the Materials Project"}, "ground_state": {"method": "r²SCAN", "program": "dft", "energy_above_hull_meV_per_atom": 0, "band_gap_eV": 4.36, "magnetic_order": "none"}, "notes_on_the_results": {"notes": ["With 2% less and more volume (steps of 0.02 in ln V), and the shape and atoms relaxed, the pressure changes by +2.01 and −1.83 GPa, which is a bulk modulus of 95.8 GPa. Each 1% of volume changes a by 0.34% and c by 0.32%.", "The r²SCAN gap changes by +67 meV when squeezed and by −62 meV when stretched, so dE/d ln V is −3.23 eV and dE/dP is 33.8 meV per GPa.", "The gap stays direct, so the least direct gap has nearly the same slope.", "The remaining notes are on the crystal's structure and ground state.", "The crystal's relaxation began in space group I-4 with 30 atoms in the primitive cell, and ended within 0.03 Å of the higher symmetry of space group I-42m."]}, "run_times": {"this_property": ["r²SCAN relaxation in a fixed cell, 5 runs (30 atoms, 108 k-points): from 17 s (1 step) to 46 s (5 steps) on 16 vCPUs (AMD EPYC), summing to 2.5 min.", "r²SCAN single point with band energies, 3 runs (30 atoms, 3×3×3 k-mesh, bands at 16 k-points): 11 to 14 s each on 16 vCPUs (AMD EPYC), summing to 36 s.", "Together these used 49 vCPU-minutes."]}}